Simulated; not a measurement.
{"formula": "CsKCa2Bi2", "space_group": "P4mm", "property": "relaxed structure and formation energy", "method": {"name": "r²SCAN+rVV10", "program": "our DFT code"}, "notes": ["A learned potential took the relaxation's first steps, and DFT finished it. No distortion of lower symmetry was looked for, except any that an order of spins or orbitals brings, so the crystal may be unstable against one.", "The values with spin–orbit coupling rest on a further run, with no atom moved. All the others leave it out. In our tests on six compounds, our DFT code and VASP differed by 0.01 eV per atom on average in the coupling's effect on the formation energy.", "The hull is built from a list of measured and predicted phases of these elements, in the same method. Most of those were relaxed by a learned potential and then loosely by DFT, which in a few left the potential's cell as it was.", "Without spin–orbit coupling, which lowers free atoms of Tl, Pb, Bi and Po, the cohesive energy is too high.", "A label such as Bi1 counts that element's sites, in the structure's order.", "The formation energy is relative to bcc Cs, bcc K, fcc Ca and rhombohedral Bi.", "Our list of phases has no other structure of this formula, so none was compared.", "Without spin–orbit coupling, the gap in r²SCAN+rVV10 of a compound of Pb, Bi or Po can be far wider than the real one, as it is in PbTe and Bi₂Te₃.", "With spin–orbit coupling a gap in r²SCAN+rVV10 is usually too narrow, so it needn't be nearer the real one than the gap without."], "values": {"formation_energy_eV_per_atom": -0.885, "energy_above_hull_meV_per_atom": 14, "cohesive_energy_eV_per_atom": 2.76, "band_gap_eV": 1.42, "gap_is_direct": false, "least_direct_gap_eV": 1.52, "density_g_per_cm3": 4.36, "volume_Å3_per_atom": 42.5, "magnetic_order": "none", "formation_energy_with_spin_orbit_eV_per_atom": -0.867, "band_gap_with_spin_orbit_eV": 1.08, "least_direct_gap_with_spin_orbit_eV": 1.12, "dimensions_of_bonding": 3, "is_polar": true, "nearest_neighbours_Å": {"Ca–Bi": 3.21, "Cs–Bi": 3.77, "K–Bi": 3.79}, "neighbours": {"Cs": "5 Bi (1 at 3.77 and 4 at 4.10 Å), 4 Ca at 4.17 Å and 4 K at 4.51 Å [1 more Bi at 4.87 Å]", "K": "5 Bi (1 at 3.79 and 4 at 4.09 Å), 4 Ca at 4.14 Å and 4 Cs at 4.51 Å [1 more Bi at 4.85 Å]", "Ca": "4 Bi (2 at 3.21 and 2 at 3.22 Å), 4 Ca at 3.84 Å, 2 K at 4.14 Å and 2 Cs at 4.17 Å", "Bi1": "4 Ca at 3.21 Å, 1 Cs at 3.77 Å and 4 K at 4.09 Å", "Bi2": "4 Ca at 3.22 Å, 1 K at 3.79 Å and 4 Cs at 4.10 Å"}, "lowest_mixture_of_other_formulas": [{"formula": "CsCaBi", "space_group": "P4/nmm", "share_of_atoms": 0.5, "formation_energy_eV_per_atom": -0.924, "structure_is_by_analogy": true}, {"formula": "KCaBi", "space_group": "Pnma", "share_of_atoms": 0.5, "formation_energy_eV_per_atom": -0.874, "structure_is_from": "our own calculations"}], "energy_above_that_mixture_meV_per_atom": 14}, "structure": {"cell": {"a": 5.433, "c": 8.64}, "sites": [["Cs", "1a", 0, 0, 0], ["K", "1b", 0.5, 0.5, 0.2733], ["Ca", "2c", 0.5, 0, 0.6343], ["Bi", "1a", 0, 0, 0.4368], ["Bi", "1b", 0.5, 0.5, 0.8346]], "relaxed_in": "r²SCAN+rVV10", "before_relaxation": {"source": "a calculated one from the Open Quantum Materials Database", "space_group": "P4mm", "cell": {"a": 5.46, "c": 8.767}, "sites": [["Cs", "1a", 0, 0, 0], ["K", "1b", 0.5, 0.5, 0.274], ["Ca", "2c", 0.5, 0, 0.6353], ["Bi", "1a", 0, 0, 0.4366], ["Bi", "1b", 0.5, 0.5, 0.8369]]}}, "notes_on_the_results": {"notes": ["No moments survive from a start with parallel spins.", "The band gap is indirect, from a point near k = (0.21, 0.21, 0) to Γ. The least direct gap lies at Γ. Here k is in the reciprocal axes of the conventional cell."], "on_the_method": {"known_error": "On compounds with a large volume per atom in our tests, it missed measured formation enthalpies by 0.06 eV per atom and volumes by 1.7% on average. Its competing phases and elements may have used any of our builds. Put on one zero, their energies agreed within 0.13 meV per atom in nine of ten, but about one magnetic run in fifty ended in another state."}}, "run_times": {"relaxation_and_ground_state": ["The learned potential PET-MAD, first guess at the structure, which DFT may not use (6 atoms): 13 s on 4 vCPUs (Intel Xeon).", "Our DFT code, r²SCAN+rVV10 single point, 2 runs (6 atoms, 36 k-points): 6 s and 17 s (spin-polarised) on 4 vCPUs (Intel Xeon).", "Our DFT code, r²SCAN+rVV10 relaxation, 2 runs (6 atoms): 18 s (150 k-points, 2 steps) and 26 s (36 k-points, 6 steps) on 4 vCPUs (Intel Xeon).", "Our DFT code, r²SCAN+rVV10 single point with band energies, 3 runs (6 atoms, 36 k-points): from 10 s (bands at 10 k-points) to 26 s (bands at 44 k-points) on 4 vCPUs (Intel Xeon), summing to 46 s.", "Our DFT code, r²SCAN+rVV10+SOC single point with band energies, 2 runs (6 atoms, 36 k-points): 4 s (bands at 11 k-points) and 5 s (with a search for the band edges over many further k-points) on 16 vCPUs (AMD EPYC).", "Together these used 11 vCPU-minutes."]}}